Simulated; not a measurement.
{"pair": "Zn–Ru", "atomic_numbers": [30, 44], "series": ["Short-range repulsion between Zn and another atom", "Short-range repulsion between Ru and another atom"], "about": "The energy of two neutral atoms as they're pushed together, over that of the separate atoms in the same method. It sets how an ion scatters and slows in plasma etching, sputtering and implantation. Each value is that of the lowest electronic state found with the nuclei at rest. A real collision can be too fast to stay in that state, and can eject electrons, and in a solid the neighbours change the last few eV.", "method": "All-electron calculations in PySCF, spin-unrestricted, with scalar relativity (spin-free X2C), Gaussian nuclei, density fitting and no spin–orbit coupling. The basis is Dyall's uncontracted all-electron triple-zeta one, to which we added even-tempered diffuse functions, and d and f functions in its gaps. It has no counterpoise correction. Of the functionals, r²SCAN is the main one, and only ωB97M-V has a term for dispersion.", "search": "At each distance r²SCAN searched the spins and the numbers of filled σ, π, δ and φ orbitals, in the like double-zeta basis, with real orbitals and the symmetry C2v. It moved one electron at a time, tried the neighbouring distances' configurations and orbitals, and tried opposite spins on the two atoms. The other methods ranked up to twelve of its configurations within 2 eV of its lowest, in that basis. Its own lowest few and each of theirs were then run in the triple-zeta basis, where each method gives its lowest. They all start from r²SCAN's orbitals, so they can miss a state that it puts higher or lacks, as where Hartree–Fock would part the two spins further, or slide into another of the same symmetry. No solution's stability was tested, so one may be a saddle point, and too high. For each free atom, up to eight within 2 eV were run in every method. A d-block atom was also run from every high-spin filling of its s and d orbitals, and of their hybrids. Under about 100 eV, Hartree–Fock then made a like search of its own for the pair, and gives the lower of its two results. MP2 and CCSD(T) weren't run on that search's states.", "correlated_methods": "CCSD(T) is unrestricted MP2 in the triple-zeta basis, plus the difference between CCSD(T) and MP2 in the double-zeta one, without its highest empty orbitals. For the pair it's the lowest over the configurations that are lowest in r²SCAN, ωB97M-V or MP2. A run with an amplitude over 0.6 has broken down, and isn't counted, for the pair or for an atom. CCSD(T) also needs the same Hartree–Fock determinant in both bases. So under 100 eV it isn't given where a jump in the difference between their MP2 correlation energies suggests otherwise, as at about 0.2% of points. MP2 and CCSD(T) correlate the outer 36 of the 74 electrons, and are given only at distances where a gap still lies between those and the rest. In MP2 tests of four heavy pairs that freeze shallow shells, that raised the repulsion by up to 4% at 20 to 110 eV, and by up to 16% at a few eV.", "formulas": "ZBL, Kr–C and Molière aren't calculations of this pair. They're the general screened Coulomb formulas that simulators of sputtering and implantation use, with the last two on Firsov's screening length, as in SDTrimSP's manual (Mutzke et al., report IPP 2019-02).", "numerical_checks": "A sample of 89 pairs was searched again, about twice as widely. Atoms with open d shells are the hardest to search, and there is one such atom in 39 of those pairs, and two in 14. Of the sample's 1845 distances, the second search was over 0.05 eV lower at 5 (at worst by 0.08 eV, for Mg–La at 2.2 Å, or 4% of its energy of 2.11 eV), and the first at 4 (at worst by 0.12 eV, for Br–Zr at 2 Å, or 7.1% of its energy of -1.67 eV). At 24 test geometries of 12 pairs, a much finer grid, exact integrals on the same density, and dropping fewer nearly dependent functions each moved r²SCAN's repulsion by at most 0.004 eV, and at most 0.7%.", "lab_check": "This sort of pair hasn't been checked against measurements, which we have only for pairs of noble gases. Pairs of noble gases missed our check against 26 curves of 14 pairs, which were fitted to the scattering of fast beams between 1954 and 1974, and mostly come from one review (Leonas, Sov. Phys. Usp. 15, 266 (1973)). At the middles of those curves, from 0.4 to 78 eV, r²SCAN's closest approach is off by a mean 5.4% (the mark was 5%, the signed mean is +3.7% and the worst 13%), CCSD(T)'s by 5.4% and the ZBL formula's by 9.7%. In its changes between pairs, of a mean 0.61 Å, r²SCAN is off by 21% (the mark was a third), with the right sign in 219 of the 222 over 0.1 Å.", "free_atoms_in_r²SCAN": {"Zn": {"spin": 0, "highest_filled_level_eV": -6.22}, "Ru": {"spin": 4, "highest_filled_level_eV": -4.29}}, "energies_eV": [{"distance_Å": 0.3, "r²SCAN": 8355.7, "LDA": 8336.3, "PBE0": 8351.0, "ωB97M-V": 8355.4, "Hartree–Fock": 8361.2, "MP2": 8360.0, "CCSD(T)": 8359.9, "ZBL": 8489.2, "Kr–C": 8260.0, "Molière": 8657.7}, {"distance_Å": 0.35, "r²SCAN": 5614.7, "LDA": 5598.8, "PBE0": 5611.5, "ωB97M-V": 5614.8, "Hartree–Fock": 5621.2, "MP2": 5618.7, "CCSD(T)": 5618.6, "ZBL": 5715.4, "Kr–C": 5571.6, "Molière": 6093.7}, {"distance_Å": 0.4, "r²SCAN": 3885.4, "LDA": 3872.4, "PBE0": 3882.8, "ωB97M-V": 3885.9, "Hartree–Fock": 3889.4, "MP2": 3889.0, "CCSD(T)": 3888.5, "ZBL": 3980.9, "Kr–C": 3878.2, "Molière": 4426.0}, {"distance_Å": 0.45, "r²SCAN": 2786.5, "LDA": 2775.3, "PBE0": 2784.6, "ωB97M-V": 2787.1, "Hartree–Fock": 2790.9, "MP2": 2789.4, "CCSD(T)": 2789.2, "ZBL": 2849.3, "Kr–C": 2768.8, "Molière": 3287.9}, {"distance_Å": 0.5, "r²SCAN": 2045.7, "LDA": 2036.5, "PBE0": 2044.9, "ωB97M-V": 2046.8, "Hartree–Fock": 2052.7, "MP2": 2048.5, "CCSD(T)": 2049.3, "ZBL": 2085.3, "Kr–C": 2018.7, "Molière": 2483.3}, {"distance_Å": 0.6, "r²SCAN": 1069.0, "LDA": 1063.2, "PBE0": 1068.4, "ωB97M-V": 1069.6, "Hartree–Fock": 1071.2, "MP2": 1069.8, "CCSD(T)": 1069.8, "ZBL": 1176.6, "Kr–C": 1128.9, "Molière": 1467.1}, {"distance_Å": 0.7, "r²SCAN": 589.7, "LDA": 585.6, "PBE0": 589.6, "ωB97M-V": 590.3, "Hartree–Fock": 591.7, "MP2": 590.0, "CCSD(T)": 590.3, "ZBL": 699.6, "Kr–C": 665.2, "Molière": 895.1}, {"distance_Å": 0.8, "r²SCAN": 346.9, "LDA": 343.6, "PBE0": 347.0, "ωB97M-V": 347.5, "Hartree–Fock": 349.6, "MP2": 346.9, "CCSD(T)": 347.5, "ZBL": 432.5, "Kr–C": 407.6, "Molière": 558.3}, {"distance_Å": 0.9, "r²SCAN": 213.3, "LDA": 210.3, "PBE0": 213.6, "ωB97M-V": 214.0, "Hartree–Fock": 217.1, "MP2": 213.0, "CCSD(T)": 214.1, "ZBL": 275.5, "Kr–C": 257.1, "Molière": 353.9}, {"distance_Å": 1.0, "r²SCAN": 133.7, "LDA": 130.9, "PBE0": 134.2, "ωB97M-V": 134.4, "Hartree–Fock": 138.4, "MP2": 133.1, "CCSD(T)": 134.5, "ZBL": 180.0, "Kr–C": 165.8, "Molière": 227.2}, {"distance_Å": 1.1, "r²SCAN": 84.35, "LDA": 81.69, "PBE0": 84.86, "ωB97M-V": 84.93, "Hartree–Fock": 89.44, "MP2": 83.52, "CCSD(T)": 85.11, "ZBL": 120.1, "Kr–C": 108.7, "Molière": 147.4}, {"distance_Å": 1.2, "r²SCAN": 53.5, "LDA": 51.05, "PBE0": 54.05, "ωB97M-V": 54.01, "Hartree–Fock": 58.62, "MP2": 52.7, "CCSD(T)": 54.17, "ZBL": 81.72, "Kr–C": 72.16, "Molière": 96.37}, {"distance_Å": 1.3, "r²SCAN": 34.25, "LDA": 31.97, "PBE0": 34.81, "ωB97M-V": 34.69, "Hartree–Fock": 39.25, "MP2": 33.56, "CCSD(T)": 34.82, "ZBL": 56.55, "Kr–C": 48.41, "Molière": 63.46}, {"distance_Å": 1.4, "r²SCAN": 22.18, "LDA": 20.04, "PBE0": 22.73, "ωB97M-V": 22.54, "Hartree–Fock": 26.62, "MP2": 21.64, "CCSD(T)": 22.63, "ZBL": 39.76, "Kr–C": 32.73, "Molière": 42.04}, {"distance_Å": 1.5, "r²SCAN": 13.82, "LDA": 12.35, "PBE0": 14.49, "ωB97M-V": 14.53, "Hartree–Fock": 17.82, "MP2": 13.68, "CCSD(T)": 14.52, "ZBL": 28.36, "Kr–C": 22.28, "Molière": 27.99}, {"distance_Å": 1.6, "r²SCAN": 8.397, "LDA": 7.056, "PBE0": 8.998, "ωB97M-V": 8.998, "Hartree–Fock": 12.09, "MP2": 8.268, "CCSD(T)": 8.994, "ZBL": 20.5, "Kr–C": 15.24, "Molière": 18.72}, {"distance_Å": 1.8, "r²SCAN": 2.664, "LDA": 1.509, "PBE0": 3.125, "ωB97M-V": 3.053, "Hartree–Fock": 5.544, "MP2": 2.492, "CCSD(T)": 3.103, "ZBL": 11.09, "Kr–C": 7.231, "Molière": 8.47}, {"distance_Å": 2.0, "r²SCAN": 0.418, "LDA": -0.597, "PBE0": 0.757, "ωB97M-V": 0.62, "Hartree–Fock": 2.427, "MP2": 0.207, "CCSD(T)": 0.738, "ZBL": 6.242, "Kr–C": 3.477, "Molière": 3.88}, {"distance_Å": 2.2, "r²SCAN": -0.478, "LDA": -1.184, "PBE0": -0.122, "ωB97M-V": -0.236, "Hartree–Fock": 1.033, "MP2": -0.492, "CCSD(T)": -0.122, "ZBL": 3.625, "Kr–C": 1.69, "Molière": 1.795}, {"distance_Å": 2.4, "r²SCAN": -0.757, "LDA": -1.166, "PBE0": -0.486, "ωB97M-V": -0.398, "Hartree–Fock": 0.449, "MP2": -0.593, "CCSD(T)": -0.471, "ZBL": 2.156, "Kr–C": 0.828, "Molière": 0.838}], "closest_approach": {"about": "The turning point of a head-on collision with that energy in the centre-of-mass frame, by interpolating each method's energies.", "values": [{"energy_eV": 1, "distance_Å": {"r²SCAN": 1.928, "LDA": 1.833, "PBE0": 1.967, "ωB97M-V": 1.952, "Hartree–Fock": 2.208, "MP2": 1.903, "CCSD(T)": 1.964, "ZBL": 2.709, "Kr–C": 2.347, "Molière": 2.353}, "formulas'_errors_in_%_of_r²SCAN's_distance": {"ZBL": 40.6, "Kr–C": 21.8, "Molière": 22.1}, "of_the_methods_but_Hartree–Fock": {"spread_in_%_of_r²SCAN's_distance": 7.0, "against_ZBL": "all stop the atoms closer together"}}, {"energy_eV": 3, "distance_Å": {"r²SCAN": 1.781, "LDA": 1.725, "PBE0": 1.807, "ωB97M-V": 1.803, "Hartree–Fock": 1.949, "MP2": 1.773, "CCSD(T)": 1.806, "ZBL": 2.272, "Kr–C": 2.041, "Molière": 2.066}, "formulas'_errors_in_%_of_r²SCAN's_distance": {"ZBL": 27.6, "Kr–C": 14.6, "Molière": 16.0}, "of_the_methods_but_Hartree–Fock": {"spread_in_%_of_r²SCAN's_distance": 4.6, "against_ZBL": "all stop the atoms closer together"}}, {"energy_eV": 10, "distance_Å": {"r²SCAN": 1.566, "LDA": 1.54, "PBE0": 1.578, "ωB97M-V": 1.579, "Hartree–Fock": 1.649, "MP2": 1.563, "CCSD(T)": 1.578, "ZBL": 1.835, "Kr–C": 1.713, "Molière": 1.758}, "formulas'_errors_in_%_of_r²SCAN's_distance": {"ZBL": 17.2, "Kr–C": 9.4, "Molière": 12.3}, "of_the_methods_but_Hartree–Fock": {"spread_in_%_of_r²SCAN's_distance": 2.5, "against_ZBL": "all stop the atoms closer together"}}, {"energy_eV": 30, "distance_Å": {"r²SCAN": 1.331, "LDA": 1.314, "PBE0": 1.335, "ωB97M-V": 1.334, "Hartree–Fock": 1.369, "MP2": 1.325, "CCSD(T)": 1.335, "ZBL": 1.483, "Kr–C": 1.423, "Molière": 1.483}, "formulas'_errors_in_%_of_r²SCAN's_distance": {"ZBL": 11.5, "Kr–C": 6.9, "Molière": 11.4}, "of_the_methods_but_Hartree–Fock": {"spread_in_%_of_r²SCAN's_distance": 1.6, "against_ZBL": "all stop the atoms closer together"}}, {"energy_eV": 100, "distance_Å": {"r²SCAN": 1.063, "LDA": 1.057, "PBE0": 1.064, "ωB97M-V": 1.064, "Hartree–Fock": 1.074, "MP2": 1.061, "CCSD(T)": 1.065, "ZBL": 1.147, "Kr–C": 1.12, "Molière": 1.191}, "formulas'_errors_in_%_of_r²SCAN's_distance": {"ZBL": 7.9, "Kr–C": 5.4, "Molière": 12.1}, "of_the_methods_but_Hartree–Fock": {"spread_in_%_of_r²SCAN's_distance": 0.7, "against_ZBL": "all stop the atoms closer together"}}, {"energy_eV": 300, "distance_Å": {"r²SCAN": 0.829, "LDA": 0.827, "PBE0": 0.829, "ωB97M-V": 0.83, "Hartree–Fock": 0.831, "MP2": 0.829, "CCSD(T)": 0.83, "ZBL": 0.881, "Kr–C": 0.866, "Molière": 0.937}, "formulas'_errors_in_%_of_r²SCAN's_distance": {"ZBL": 6.2, "Kr–C": 4.4, "Molière": 13.0}, "of_the_methods_but_Hartree–Fock": {"spread_in_%_of_r²SCAN's_distance": 0.3, "against_ZBL": "all stop the atoms closer together"}}, {"energy_eV": 1000, "distance_Å": {"r²SCAN": 0.611, "LDA": 0.61, "PBE0": 0.611, "ωB97M-V": 0.611, "Hartree–Fock": 0.611, "MP2": 0.611, "CCSD(T)": 0.611, "ZBL": 0.63, "Kr–C": 0.622, "Molière": 0.677}, "formulas'_errors_in_%_of_r²SCAN's_distance": {"ZBL": 3.2, "Kr–C": 1.9, "Molière": 10.9}, "of_the_methods_but_Hartree–Fock": {"spread_in_%_of_r²SCAN's_distance": 0.2, "against_ZBL": "all stop the atoms closer together"}}, {"energy_eV": 3000, "distance_Å": {"r²SCAN": 0.4385, "LDA": 0.4379, "PBE0": 0.4384, "ωB97M-V": 0.4386, "Hartree–Fock": 0.4387, "MP2": 0.4387, "CCSD(T)": 0.4387, "ZBL": 0.4421, "Kr–C": 0.4378, "Molière": 0.466}, "formulas'_errors_in_%_of_r²SCAN's_distance": {"ZBL": 0.8, "Kr–C": -0.2, "Molière": 6.3}, "of_the_methods_but_Hartree–Fock": {"spread_in_%_of_r²SCAN's_distance": 0.2, "against_ZBL": "all stop the atoms closer together"}}]}, "momentum_transfer_cross_section": {"about": "The classical scattering integral of 1 − cos θ over the impact area, at that energy in the centre-of-mass frame, by our own quadrature. A calculated curve counts only where it's positive, so the pair's attraction is left out. The nuclear stopping is the energy that the moving atom loses to one at rest, integrated over the impact area, and so is that area times half its loss in a head-on collision. It's for the elements' mean masses, and leaves out electronic stopping.", "values": [{"energy_eV": 100, "area_Å²": {"r²SCAN": 4.1, "LDA": 4.04, "PBE0": 4.11, "ωB97M-V": 4.11, "Hartree–Fock": 4.21, "MP2": 4.08, "CCSD(T)": 4.11, "ZBL": 4.83, "Kr–C": 4.57, "Molière": 5.09}, "formulas'_errors_in_%_of_r²SCAN's_area": {"ZBL": 17.7, "Kr–C": 11.5, "Molière": 24.3}, "nuclear_stopping": {"Zn on Ru": {"energy_in_the_laboratory_eV": 165, "eV_Å²": {"r²SCAN": 322.0, "ZBL": 379.0}}, "Ru on Zn": {"energy_in_the_laboratory_eV": 255, "eV_Å²": {"r²SCAN": 498.0, "ZBL": 586.0}}}}, {"energy_eV": 300, "area_Å²": {"r²SCAN": 2.57, "LDA": 2.56, "PBE0": 2.57, "ωB97M-V": 2.58, "Hartree–Fock": 2.59, "MP2": 2.57, "CCSD(T)": 2.58, "ZBL": 2.92, "Kr–C": 2.82, "Molière": 3.26}, "formulas'_errors_in_%_of_r²SCAN's_area": {"ZBL": 13.3, "Kr–C": 9.4, "Molière": 26.5}, "nuclear_stopping": {"Zn on Ru": {"energy_in_the_laboratory_eV": 494, "eV_Å²": {"r²SCAN": 607.0, "ZBL": 687.0}}, "Ru on Zn": {"energy_in_the_laboratory_eV": 764, "eV_Å²": {"r²SCAN": 938.0, "ZBL": 1060.0}}}}, {"energy_eV": 1000, "area_Å²": {"r²SCAN": 1.42, "LDA": 1.42, "PBE0": 1.42, "ωB97M-V": 1.42, "Hartree–Fock": 1.42, "MP2": 1.42, "CCSD(T)": 1.42, "ZBL": 1.55, "Kr–C": 1.51, "Molière": 1.79}, "formulas'_errors_in_%_of_r²SCAN's_area": {"ZBL": 9.3, "Kr–C": 6.3, "Molière": 26.2}, "nuclear_stopping": {"Zn on Ru": {"energy_in_the_laboratory_eV": 1647, "eV_Å²": {"r²SCAN": 1120.0, "ZBL": 1220.0}}, "Ru on Zn": {"energy_in_the_laboratory_eV": 2546, "eV_Å²": {"r²SCAN": 1730.0, "ZBL": 1890.0}}}}, {"energy_eV": 3000, "area_Å²": {"r²SCAN": 0.778, "LDA": 0.776, "PBE0": 0.778, "ωB97M-V": 0.778, "Hartree–Fock": 0.779, "MP2": 0.779, "CCSD(T)": 0.779, "ZBL": 0.798, "Kr–C": 0.781, "Molière": 0.91}, "formulas'_errors_in_%_of_r²SCAN's_area": {"ZBL": 2.6, "Kr–C": 0.4, "Molière": 17.0}, "nuclear_stopping": {"Zn on Ru": {"energy_in_the_laboratory_eV": 4941, "eV_Å²": {"r²SCAN": 1830.0, "ZBL": 1880.0}}, "Ru on Zn": {"energy_in_the_laboratory_eV": 7638, "eV_Å²": {"r²SCAN": 2830.0, "ZBL": 2910.0}}}}]}, "electronic_states": {"about": "In r²SCAN. The screening is the energy as a share of the bare nuclei's repulsion. The spin is the excess of electrons with one spin over those with the other, or 2S. Where S² is well over S(S + 1), the determinant mixes several spin states, and its spin needn't be the true ground state's. Other methods' spins are given where their lowest configuration's differs. A dipole is positive if the second atom's end is. The next configuration's energy is over the lowest's, and is given only where one that was run lies within 1 eV. It has to differ in its numbers of σ, π, δ or φ electrons, or of doubly filled orbitals.", "values": [{"distance_Å": 0.3, "screening": 0.132, "electrons": "30 σ, 32 π, 12 δ", "spin": 0, "S²": 0.0, "highest_filled_level_eV": -4.48, "dipole_D": -1.72, "next_configuration_eV": 0.16, "starts_tried": 5}, {"distance_Å": 0.35, "screening": 0.103, "electrons": "30 σ, 32 π, 12 δ", "spin": 0, "S²": 0.0, "highest_filled_level_eV": -4.64, "dipole_D": -0.92, "starts_tried": 7}, {"distance_Å": 0.4, "screening": 0.0818, "electrons": "29 σ, 33 π, 12 δ", "spin": 2, "S²": 2.01, "highest_filled_level_eV": -4.64, "dipole_D": 0.66, "spin_in_other_methods": {"LDA": 0, "MP2": 0, "CCSD(T)": 0}, "next_configuration_eV": 0.43, "starts_tried": 13}, {"distance_Å": 0.45, "screening": 0.066, "electrons": "30 σ, 32 π, 12 δ", "spin": 0, "S²": 0.0, "highest_filled_level_eV": -4.68, "dipole_D": 0.58, "spin_in_other_methods": {"Hartree–Fock": 2}, "next_configuration_eV": 0.25, "starts_tried": 8}, {"distance_Å": 0.5, "screening": 0.0538, "electrons": "30 σ, 32 π, 12 δ", "spin": 0, "S²": 0.0, "highest_filled_level_eV": -3.53, "dipole_D": 7.46, "spin_in_other_methods": {"Hartree–Fock": 2}, "next_configuration_eV": 0.74, "starts_tried": 13}, {"distance_Å": 0.6, "screening": 0.0337, "electrons": "30 σ, 32 π, 12 δ", "spin": 0, "S²": 0.0, "highest_filled_level_eV": -4.71, "dipole_D": 4.39, "starts_tried": 9}, {"distance_Å": 0.7, "screening": 0.0217, "electrons": "30 σ, 32 π, 12 δ", "spin": 0, "S²": 0.0, "highest_filled_level_eV": -4.71, "dipole_D": 4.76, "starts_tried": 8}, {"distance_Å": 0.8, "screening": 0.0146, "electrons": "30 σ, 32 π, 12 δ", "spin": 0, "S²": 0.0, "highest_filled_level_eV": -4.75, "dipole_D": 4.99, "starts_tried": 10}, {"distance_Å": 0.9, "screening": 0.0101, "electrons": "30 σ, 32 π, 12 δ", "spin": 0, "S²": 0.0, "highest_filled_level_eV": -4.8, "dipole_D": 4.85, "starts_tried": 11}, {"distance_Å": 1.0, "screening": 0.00704, "electrons": "30 σ, 32 π, 12 δ", "spin": 0, "S²": 0.0, "highest_filled_level_eV": -4.86, "dipole_D": 4.41, "starts_tried": 14}, {"distance_Å": 1.1, "screening": 0.00488, "electrons": "30 σ, 32 π, 12 δ", "spin": 0, "S²": 0.0, "highest_filled_level_eV": -4.95, "dipole_D": 3.89, "starts_tried": 14}, {"distance_Å": 1.2, "screening": 0.00338, "electrons": "30 σ, 32 π, 12 δ", "spin": 0, "S²": 0.0, "highest_filled_level_eV": -5.04, "dipole_D": 3.37, "starts_tried": 14}, {"distance_Å": 1.3, "screening": 0.00234, "electrons": "30 σ, 32 π, 12 δ", "spin": 0, "S²": 0.0, "highest_filled_level_eV": -4.79, "dipole_D": 2.9, "starts_tried": 15}, {"distance_Å": 1.4, "screening": 0.00163, "electrons": "30 σ, 32 π, 12 δ", "spin": 0, "S²": 0.0, "highest_filled_level_eV": -4.32, "dipole_D": 2.45, "spin_in_other_methods": {"Hartree–Fock": 2}, "next_configuration_eV": 0.06, "starts_tried": 19}, {"distance_Å": 1.5, "screening": 0.00109, "electrons": "31 σ, 32 π, 11 δ", "spin": 2, "S²": 2.03, "highest_filled_level_eV": -4.46, "dipole_D": 1.91, "next_configuration_eV": 0.71, "starts_tried": 15}, {"distance_Å": 1.6, "screening": 0.000707, "electrons": "31 σ, 32 π, 11 δ", "spin": 2, "S²": 2.02, "highest_filled_level_eV": -4.13, "dipole_D": 1.67, "starts_tried": 16}, {"distance_Å": 1.8, "screening": 0.000252, "electrons": "31 σ, 32 π, 11 δ", "spin": 2, "S²": 2.02, "highest_filled_level_eV": -3.69, "dipole_D": 1.25, "spin_in_other_methods": {"Hartree–Fock": 4}, "next_configuration_eV": 0.56, "starts_tried": 17}, {"distance_Å": 2.0, "screening": 4.4e-05, "electrons": "31 σ, 32 π, 11 δ", "spin": 2, "S²": 2.02, "highest_filled_level_eV": -3.44, "dipole_D": 0.97, "spin_in_other_methods": {"Hartree–Fock": 4}, "next_configuration_eV": 0.14, "starts_tried": 21}, {"distance_Å": 2.2, "screening": -5.53e-05, "electrons": "32 σ, 32 π, 10 δ", "spin": 4, "S²": 6.05, "highest_filled_level_eV": -4.26, "dipole_D": 0.2, "spin_in_other_methods": {"LDA": 2, "ωB97M-V": 2, "MP2": 2}, "next_configuration_eV": 0.2, "starts_tried": 22}, {"distance_Å": 2.4, "screening": -9.56e-05, "electrons": "32 σ, 32 π, 10 δ", "spin": 4, "S²": 6.05, "highest_filled_level_eV": -4.36, "dipole_D": 0.05, "spin_in_other_methods": {"ωB97M-V": 2}, "next_configuration_eV": 0.12, "starts_tried": 23}]}, "convergence_with_the_basis": [{"distance_Å": 0.45, "r²SCAN_eV": {"double_zeta": 2833.3, "triple_zeta": 2786.5, "quadruple_zeta": 2781.3}, "triple_over_quadruple_in_%": 0.2}, {"distance_Å": 0.8, "r²SCAN_eV": {"double_zeta": 350.9, "triple_zeta": 346.9, "quadruple_zeta": 346.0}, "triple_over_quadruple_in_%": 0.3}, {"distance_Å": 1.3, "r²SCAN_eV": {"double_zeta": 34.84, "triple_zeta": 34.25, "quadruple_zeta": 34.15}, "triple_over_quadruple_in_%": 0.3}, {"distance_Å": 1.8, "r²SCAN_eV": {"double_zeta": 2.744, "triple_zeta": 2.664, "quadruple_zeta": 2.658}, "triple_over_quadruple_in_%": 0.2}], "against_VASP": {"about": "How close VASP's PAW files can come. These are other runs than those above: r²SCAN without spin and with Fermi smearing of 0.3 eV, for the pair and its atoms, so that both codes treat spin and occupations alike. The values are free energies. VASP had its PBE-made files, a cubic box of 11 Å and the stated cutoff. Its error is against PySCF with all electrons, and includes those of its frozen cores, its overlapping spheres, its cutoff and its box, and that of PySCF's basis. The box's reached 3.5% in tests with Cs, at 3 eV. VASP's error is given as a percentage only where the all-electron repulsion is over 3 eV. A null is a run that didn't converge or finish, as VASP's may not where its spheres overlap far.", "values": [{"distance_Å": 1.0, "all_electrons_eV": 132.3, "VASP_eV": {"Zn and Ru at 400 eV": 54.02, "Zn and Ru_pv at 400 eV": 119.2, "Zn_sv_GW and Ru_sv_GW at 900 eV": 162.8}, "error_in_%": {"Zn and Ru at 400 eV": -59.2, "Zn and Ru_pv at 400 eV": -9.9, "Zn_sv_GW and Ru_sv_GW at 900 eV": 23.1}}, {"distance_Å": 1.1, "all_electrons_eV": 82.9, "VASP_eV": {"Zn and Ru at 400 eV": 33.32, "Zn and Ru_pv at 400 eV": 72.83, "Zn_sv_GW and Ru_sv_GW at 900 eV": 93.2}, "error_in_%": {"Zn and Ru at 400 eV": -59.8, "Zn and Ru_pv at 400 eV": -12.2, "Zn_sv_GW and Ru_sv_GW at 900 eV": 12.4}}, {"distance_Å": 1.2, "all_electrons_eV": 52.06, "VASP_eV": {"Zn and Ru at 400 eV": 22.69, "Zn and Ru_pv at 400 eV": 45.72, "Zn_sv_GW and Ru_sv_GW at 900 eV": 55.44}, "error_in_%": {"Zn and Ru at 400 eV": -56.4, "Zn and Ru_pv at 400 eV": -12.2, "Zn_sv_GW and Ru_sv_GW at 900 eV": 6.5}}, {"distance_Å": 1.3, "all_electrons_eV": 32.78, "VASP_eV": {"Zn and Ru at 400 eV": 16.75, "Zn and Ru_pv at 400 eV": 29.53, "Zn_sv_GW and Ru_sv_GW at 900 eV": 33.91}, "error_in_%": {"Zn and Ru at 400 eV": -48.9, "Zn and Ru_pv at 400 eV": -9.9, "Zn_sv_GW and Ru_sv_GW at 900 eV": 3.4}}, {"distance_Å": 1.4, "all_electrons_eV": 20.59, "VASP_eV": {"Zn and Ru at 400 eV": 12.59, "Zn and Ru_pv at 400 eV": 19.33, "Zn_sv_GW and Ru_sv_GW at 900 eV": 20.98}, "error_in_%": {"Zn and Ru at 400 eV": -38.8, "Zn and Ru_pv at 400 eV": -6.1, "Zn_sv_GW and Ru_sv_GW at 900 eV": 1.9}}, {"distance_Å": 1.5, "all_electrons_eV": 12.64, "VASP_eV": {"Zn and Ru at 400 eV": 9.105, "Zn and Ru_pv at 400 eV": 12.49, "Zn_sv_GW and Ru_sv_GW at 900 eV": 12.81}, "error_in_%": {"Zn and Ru at 400 eV": -28.0, "Zn and Ru_pv at 400 eV": -1.2, "Zn_sv_GW and Ru_sv_GW at 900 eV": 1.4}}, {"distance_Å": 1.6, "all_electrons_eV": 7.38, "VASP_eV": {"Zn and Ru at 400 eV": 6.058, "Zn and Ru_pv at 400 eV": 7.661, "Zn_sv_GW and Ru_sv_GW at 900 eV": 7.483}, "error_in_%": {"Zn and Ru at 400 eV": -17.9, "Zn and Ru_pv at 400 eV": 3.8, "Zn_sv_GW and Ru_sv_GW at 900 eV": 1.4}}, {"distance_Å": 1.8, "all_electrons_eV": 1.662, "VASP_eV": {"Zn and Ru at 400 eV": 1.6, "Zn and Ru_pv at 400 eV": 1.877, "Zn_sv_GW and Ru_sv_GW at 900 eV": 1.694}}, {"distance_Å": 2.0, "all_electrons_eV": -0.623, "VASP_eV": {"Zn and Ru at 400 eV": -0.596, "Zn and Ru_pv at 400 eV": -0.564, "Zn_sv_GW and Ru_sv_GW at 900 eV": -0.614}}, {"distance_Å": 2.2, "all_electrons_eV": -1.357, "VASP_eV": {"Zn and Ru at 400 eV": -1.337, "Zn and Ru_pv at 400 eV": -1.335, "Zn_sv_GW and Ru_sv_GW at 900 eV": -1.352}}]}, "run_times": ["a free atom's levels in PySCF, in r²SCAN and then Hartree–Fock, to choose its frozen core, 2 runs (1 atoms): 3 to 31 s each on 16 vCPUs (AMD EPYC).", "all-electron runs of a free atom in PySCF: a search of its configurations in r²SCAN, and then LDA, PBE0, ωB97M-V, Hartree–Fock, MP2 and CCSD(T), 2 runs (1 atoms): 18 to 129 s each on 16 vCPUs (AMD EPYC).", "all-electron runs of the pair at each distance in PySCF: a search of its configurations in r²SCAN, and then LDA, PBE0, ωB97M-V, Hartree–Fock, MP2 and CCSD(T) (2 atoms): 3,948 s on 32 vCPUs (AMD EPYC).", "a search of the pair's configurations, in all-electron Hartree–Fock in PySCF (2 atoms): 1,875 s on 16 vCPUs (AMD EPYC).", "all-electron runs of a free atom in PySCF, from each high-spin filling of its s and d orbitals: r²SCAN, LDA, PBE0, ωB97M-V, Hartree–Fock, MP2 and CCSD(T) (1 atoms): 512 s on 16 vCPUs (AMD EPYC).", "all-electron r²SCAN single points without spin in PySCF, of the pair and its atoms (2 atoms): 155 s on 16 vCPUs (AMD EPYC)."]}